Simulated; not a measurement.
{"material": "amorphous HfTiO₄ on InAs", "family": "amorphous insulators on silicon, germanium and other cubic channels", "design": {"channel": "InAs", "host": "Ti", "guest": "Hf", "share": 0.5, "nitrogen": 0}, "what": "one periodic stack of amorphous HfTiO₄ and InAs(001), with two interfaces", "formula": "Hf25In48Ti25As40O112", "method": "A stack is periodic, with two abrupt interfaces on InAs(001), and has no native oxide, interlayer, hydrogen or fixed charge. Both of the channel's faces end in In. The insulator has just enough extra anions to take the electrons of the faces' cut bonds. The insulator was melted and quenched between the faces by the learned potential PET-MAD, with every mass set to 25 u, under restraints that keep the channel whole, its back bonds free of anions, the anions apart and the film unpolarised. Then r²SCAN relaxed it for up to about eight steps at one k-point, with the channel's inner planes held, and lined up the two sides by the potentials at their atoms. The insulator's edges are medians over 6 cells of the glass alone, which PET-MAD quenched and r²SCAN relaxed. They are from PBE0 with 1/ε∞ of exact exchange, in one snapshot of PET-MAD's zero-point and 300 K vibrations. The channel's edges are HSE06's at r²SCAN's lattice, with the valence edge raised as spin–orbit coupling raises r²SCAN's. The code is our DFT code, but for the channel's lattice and spin–orbit shift and the glass's ε∞, which are VASP's.", "check_against_measurements": {"summary": "This method failed its check, against internal photoemission from one group on 12 channels and photoemission from seven groups on silicon. Between channels, a change in the insulator's conduction edge over the channel's valence edge was 0.68 eV off (root mean square), where 0.5 was allowed and predicting no change gives 0.70. A change of insulator was 0.69 eV off for electrons, against 0.64, and 0.87 for holes, against 0.92. Without silica, both were about twice as far off as predicting no change. Against internal photoemission, the conduction edges of insulators other than silica lay 0.5 eV too low on silicon, on average, and 0.5 eV too high on germanium. Barriers for holes were 0.7 eV too high on average, and Al₂O₃'s and HfO₂'s on silicon 0.9 to 2.3 eV too high. Nine of the alloy channels weren't compared, SiGe among them. The channel's gap, which the barrier for electrons subtracts, is unchecked, as are the density, the permittivity and the bonds.", "properties": {}}, "caveats": ["The potential feels no long-range field, and it sets where the ions near the interface end up, and so the interface's dipole. Melting eight pairs again in r²SCAN moved their mean barriers by up to 0.7 eV, and the standard errors leave that out.", "A stack has a gap if r²SCAN gives it over 0.3 eV at its one k-point. The others are averaged in, and the mean is unsound if they are the majority.", "By our own rule, a cell is partly crystallised if its cations' strongest Bragg peak is over half a perfect crystal's. Glassy ones have 0.15 to 0.4 of it, and some lie between.", "The hybrid's gaps of these glasses can miss those of real films by about 2 eV either way. Silica's is 9.9 eV against a measured 8.9 (Afanas'ev and Stesmans, 2000)."], "this_stack": {"electron_barrier_ev": 2.282, "hole_barrier_ev": 2.613, "r2scan_gap_at_one_k_point_ev": 1.243}, "mean_of_all_stacks": {"electron_barrier_ev": 2.378, "hole_barrier_ev": 2.516, "percent_with_a_gap": 100.0}, "partly_crystallised": false, "strongest_bragg_peak_of_the_cations": 0.196, "mean_atom_of_the_channel_faces": {"bonds_to_insulator_anions": 2.625, "bonds_to_insulator_cations": 0.125, "bonds_along_the_face": 0.0, "share_with_under_four_bonds": 0.0}, "largest_force_left_ev_angstrom": 0.071, "quench_ps": 13.8, "structure_from_learned_potential": {"lattice_angstrom": [[12.219, 0.0, 0.0], [0.0, 12.219, 0.0], [0.0, 0.0, 31.421]], "sites_fractional": [["In", 0.0054, 0.9968, 0.4894], ["In", 0.2586, 0.2428, 0.4986], ["In", 0.0135, 0.4759, 0.4811], ["In", 0.2634, 0.7713, 0.4852], ["In", 0.4972, 0.9895, 0.4853], ["In", 0.7819, 0.2667, 0.4719], ["In", 0.4734, 0.4899, 0.4843], ["In", 0.8065, 0.7599, 0.4943], ["As", 0.1465, 0.3613, 0.435], ["As", 0.3822, 0.1321, 0.4402], ["As", 0.1229, 0.8754, 0.4369], ["As", 0.3762, 0.6351, 0.436], ["As", 0.623, 0.3832, 0.4386], ["As", 0.8839, 0.1139, 0.4321], ["As", 0.6391, 0.8633, 0.4448], ["As", 0.8872, 0.6185, 0.4402], ["In", 0.0056, 0.2513, 0.3881], ["In", 0.2531, 0.0059, 0.3904], ["In", 0.0019, 0.7496, 0.388], ["In", 0.252, 0.5029, 0.3884], ["In", 0.502, 0.2517, 0.3886], ["In", 0.7452, 0.9952, 0.3894], ["In", 0.5086, 0.7561, 0.3894], ["In", 0.7511, 0.5052, 0.3888], ["As", 0.125, 0.125, 0.3403], ["As", 0.375, 0.375, 0.3403], ["As", 0.125, 0.625, 0.3403], ["As", 0.375, 0.875, 0.3403], ["As", 0.625, 0.125, 0.3403], ["As", 0.875, 0.375, 0.3403], ["As", 0.625, 0.625, 0.3403], ["As", 0.875, 0.875, 0.3403], ["In", 0.0, 0.0, 0.2917], ["In", 0.25, 0.25, 0.2917], ["In", 0.0, 0.5, 0.2917], ["In", 0.25, 0.75, 0.2917], ["In", 0.5, 0.0, 0.2917], ["In", 0.75, 0.25, 0.2917], ["In", 0.5, 0.5, 0.2917], ["In", 0.75, 0.75, 0.2917], ["As", 0.125, 0.375, 0.243], ["As", 0.375, 0.125, 0.243], ["As", 0.125, 0.875, 0.243], ["As", 0.375, 0.625, 0.243], ["As", 0.625, 0.375, 0.243], ["As", 0.875, 0.125, 0.243], ["As", 0.625, 0.875, 0.243], ["As", 0.875, 0.625, 0.243], ["In", 0.0, 0.25, 0.1944], ["In", 0.25, 0.0, 0.1944], ["In", 0.0, 0.75, 0.1944], ["In", 0.25, 0.5, 0.1944], ["In", 0.5, 0.25, 0.1944], ["In", 0.75, 0.0, 0.1944], ["In", 0.5, 0.75, 0.1944], ["In", 0.75, 0.5, 0.1944], ["As", 0.125, 0.125, 0.1458], ["As", 0.375, 0.375, 0.1458], ["As", 0.125, 0.625, 0.1458], ["As", 0.375, 0.875, 0.1458], ["As", 0.625, 0.125, 0.1458], ["As", 0.875, 0.375, 0.1458], ["As", 0.625, 0.625, 0.1458], ["As", 0.875, 0.875, 0.1458], ["In", 0.0018, 0.9992, 0.097], ["In", 0.2545, 0.2503, 0.0959], ["In", 0.0031, 0.5, 0.0987], ["In", 0.2487, 0.7535, 0.0937], ["In", 0.4982, 0.002, 0.0967], ["In", 0.7507, 0.2496, 0.0981], ["In", 0.5023, 0.5029, 0.0938], ["In", 0.7431, 0.7525, 0.0962], ["As", 0.1321, 0.3826, 0.0498], ["As", 0.3918, 0.1398, 0.0453], ["As", 0.1233, 0.8849, 0.0436], ["As", 0.3801, 0.6339, 0.043], ["As", 0.6483, 0.3836, 0.0466], ["As", 0.8827, 0.1326, 0.0493], ["As", 0.6097, 0.8711, 0.047], ["As", 0.8804, 0.6279, 0.051], ["In", 0.0146, 0.255, 0.0016], ["In", 0.2577, 0.0217, 0.0002], ["In", 0.988, 0.7563, 0.9982], ["In", 0.239, 0.5189, 0.9986], ["In", 0.5237, 0.2713, 0.9957], ["In", 0.7433, 0.0052, 0.0105], ["In", 0.4774, 0.768, 0.9863], ["In", 0.8183, 0.4681, 0.0005], ["O", 0.817, 0.4593, 0.8695], ["O", 0.8765, 0.671, 0.7137], ["O", 0.6172, 0.5839, 0.7774], ["O", 0.4272, 0.481, 0.8785], ["O", 0.9261, 0.0393, 0.6341], ["O", 0.5185, 0.4563, 0.6317], ["O", 0.9703, 0.9297, 0.8869], ["O", 0.9977, 0.6976, 0.5393], ["O", 0.2848, 0.2674, 0.91], ["O", 0.9364, 0.0867, 0.5451], ["O", 0.1706, 0.2765, 0.5579], ["Hf", 0.839, 0.4038, 0.7235], ["Hf", 0.9346, 0.5421, 0.8292], ["O", 0.7998, 0.2893, 0.7723], ["O", 0.5074, 0.5631, 0.5419], ["Hf", 0.5323, 0.5358, 0.8307], ["Ti", 0.2616, 0.0577, 0.8211], ["Hf", 0.9669, 0.0905, 0.8647], ["Ti", 0.7166, 0.1447, 0.922], ["Hf", 0.708, 0.954, 0.7441], ["Ti", 0.532, 0.485, 0.7363], ["O", 0.311, 0.9335, 0.697], ["Hf", 0.8933, 0.3685, 0.6281], ["Ti", 0.18, 0.1627, 0.9167], ["O", 0.8742, 0.8988, 0.5194], ["Ti", 0.3696, 0.8282, 0.633], ["O", 0.9081, 0.4712, 0.5784], ["Hf", 0.9252, 0.3524, 0.8962], ["O", 0.6597, 0.7821, 0.7215], ["Ti", 0.3384, 0.6105, 0.8893], ["Hf", 0.7616, 0.6725, 0.7603], ["O", 0.3895, 0.9888, 0.7921], ["O", 0.8449, 0.5141, 0.7697], ["O", 0.6355, 0.5821, 0.8789], ["O", 0.6202, 0.7361, 0.9543], ["O", 0.6563, 0.4168, 0.7176], ["O", 0.9302, 0.3707, 0.9638], ["Hf", 0.1273, 0.7205, 0.815], ["O", 0.7384, 0.9667, 0.6765], ["O", 0.9891, 0.3749, 0.8292], ["Ti", 0.2732, 0.9827, 0.552], ["O", 0.8686, 1.0, 0.7409], ["O", 0.4483, 0.4421, 0.7861], ["O", 0.978, 0.4676, 0.6791], ["O", 0.7864, 0.8025, 0.8887], ["O", 0.7321, 0.0679, 0.5993], ["O", 0.7126, 0.1328, 0.7201], ["Ti", 0.8381, 0.9315, 0.9187], ["O", 0.7804, 0.6707, 0.5521], ["O", 0.1512, 0.8982, 0.541], ["O", 0.6206, 0.3748, 0.8395], ["O", 0.7641, 0.2926, 0.918], ["O", 0.9275, 0.3317, 0.5008], ["Hf", 0.7311, 0.6692, 0.9221], ["O", 0.1327, 0.7944, 0.9293], ["O", 0.6381, 0.1457, 0.8677], ["O", 0.4024, 0.7264, 0.5952], ["O", 0.3638, 0.9606, 0.5966], ["O", 0.6547, 0.1395, 0.9743], ["Ti", 0.1687, 0.2252, 0.6156], ["O", 0.1872, 0.0322, 0.7742], ["O", 0.2259, 0.325, 0.747], ["O", 0.5344, 0.339, 0.9303], ["O", 0.7234, 0.864, 0.5973], ["O", 0.1123, 0.1363, 0.4997], ["O", 0.5246, 0.8496, 0.6531], ["O", 0.3289, 0.5063, 0.5985], ["O", 0.7781, 0.4601, 0.6625], ["O", 0.2985, 0.8927, 0.8544], ["Hf", 0.3752, 0.2889, 0.7659], ["O", 0.9064, 0.6783, 0.9427], ["Ti", 0.1257, 0.3713, 0.7084], ["Hf", 0.2716, 0.8636, 0.9187], ["O", 0.9951, 0.7032, 0.8585], ["Ti", 0.9427, 0.2672, 0.7951], ["Hf", 0.1146, 0.7641, 0.5791], ["O", 0.5497, 0.0063, 0.7203], ["O", 0.5863, 0.2559, 0.6685], ["O", 0.7217, 0.2134, 0.5282], ["O", 0.0634, 0.5914, 0.7925], ["O", 0.4028, 0.1535, 0.7252], ["O", 0.1473, 0.0812, 0.8621], ["Ti", 0.6627, 0.9924, 0.8508], ["O", 0.3572, 0.8856, 0.9743], ["O", 0.0343, 0.2195, 0.9001], ["O", 0.3741, 0.3733, 0.9828], ["O", 0.9916, 0.3371, 0.7447], ["O", 0.3576, 0.7326, 0.6795], ["Hf", 0.0144, 0.2299, 0.5384], ["O", 0.0221, 0.855, 0.7973], ["O", 0.4565, 0.8201, 0.7514], ["O", 0.5335, 0.066, 0.633], ["Hf", 0.3568, 0.403, 0.6516], ["O", 0.1371, 0.1622, 0.9734], ["O", 0.6045, 0.6482, 0.6172], ["Ti", 0.9795, 0.625, 0.6764], ["Ti", 0.5709, 0.1684, 0.7156], ["O", 0.7759, 0.8354, 0.7831], ["O", 0.0154, 0.4986, 0.8911], ["O", 0.7349, 0.3184, 0.6084], ["Hf", 0.2198, 0.7831, 0.7103], ["O", 0.2065, 0.6529, 0.8667], ["Hf", 0.6789, 0.2328, 0.8124], ["Ti", 0.4763, 0.5885, 0.5948], ["O", 0.5571, 0.2449, 0.7679], ["O", 0.5121, 0.6057, 0.7045], ["O", 0.2308, 0.6705, 0.5395], ["O", 0.5252, 0.2377, 0.5778], ["O", 0.4317, 0.3853, 0.7093], ["Hf", 0.0573, 0.6425, 0.9181], ["O", 0.1094, 0.4838, 0.5365], ["O", 0.1015, 0.6125, 0.9785], ["O", 0.5434, 0.0395, 0.5461], ["Ti", 0.5171, 0.7557, 0.7047], ["O", 0.816, 0.9824, 0.8452], ["Hf", 0.0352, 0.9915, 0.7554], ["Ti", 0.9277, 0.615, 0.5792], ["Ti", 0.7281, 0.7136, 0.6037], ["Ti", 0.4563, 0.1065, 0.583], ["O", 0.8551, 0.2197, 0.847], ["Hf", 0.0767, 0.9708, 0.6491], ["O", 0.2438, 0.768, 0.7728], ["O", 0.3239, 0.4251, 0.5095], ["O", 0.8607, 0.0917, 0.9213], ["O", 0.1177, 0.2693, 0.6682], ["O", 0.283, 0.5136, 0.9317], ["O", 0.7248, 0.5158, 0.9493], ["O", 0.3125, 0.2623, 0.6267], ["O", 0.4269, 0.6674, 0.8359], ["Ti", 0.3765, 0.3806, 0.9262], ["O", 0.3524, 0.9086, 0.5092], ["O", 0.6665, 0.0576, 0.7956], ["Ti", 0.6714, 0.1999, 0.5787], ["O", 0.9976, 0.2603, 0.6009], ["O", 0.823, 0.668, 0.8202], ["O", 0.6877, 0.9856, 0.9126], ["O", 0.8524, 0.6677, 0.6298], ["O", 0.3241, 0.191, 0.8136], ["Ti", 0.6424, 0.3869, 0.6539], ["Hf", 0.667, 0.4183, 0.901], ["O", 0.2502, 0.0283, 0.9312], ["Hf", 0.8632, 0.9685, 0.5801], ["O", 0.0278, 0.0807, 0.6998], ["O", 0.1634, 0.0755, 0.6121], ["O", 0.9949, 0.121, 0.7994], ["O", 0.8544, 0.8971, 0.9741], ["O", 0.3288, 0.1212, 0.5439], ["Hf", 0.8623, 0.102, 0.6878], ["Hf", 0.8825, 0.8235, 0.8352], ["O", 0.0895, 0.8878, 0.7063], ["O", 0.1056, 0.668, 0.6987], ["O", 0.9966, 0.8729, 0.6033], ["O", 0.0485, 0.641, 0.6163], ["Hf", 0.4206, 0.8305, 0.8155], ["O", 0.5593, 0.8865, 0.8396], ["O", 0.8626, 0.2647, 0.6799], ["Ti", 0.401, 0.001, 0.7338], ["Ti", 0.2462, 0.5158, 0.5468], ["Ti", 0.6357, 0.9602, 0.6358], ["O", 0.2011, 0.8339, 0.6313], ["O", 0.3783, 0.7262, 0.9208], ["O", 0.2223, 0.4575, 0.6781]]}, "structure_after_r2scan": {"lattice_angstrom": [[12.219, 0.0, 0.0], [0.0, 12.219, 0.0], [0.0, 0.0, 31.421]], "sites_fractional": [["In", 0.9922, 0.9934, 0.4888], ["In", 0.2447, 0.2332, 0.5009], ["In", 0.0072, 0.4632, 0.4807], ["In", 0.2571, 0.7577, 0.4845], ["In", 0.4972, 0.9821, 0.4861], ["In", 0.7709, 0.2605, 0.4727], ["In", 0.4619, 0.483, 0.4857], ["In", 0.832, 0.738, 0.4992], ["As", 0.1444, 0.353, 0.4354], ["As", 0.3782, 0.1277, 0.4432], ["As", 0.1189, 0.8722, 0.4384], ["As", 0.3746, 0.629, 0.4354], ["As", 0.6152, 0.3798, 0.4398], ["As", 0.8755, 0.1109, 0.4318], ["As", 0.6408, 0.8553, 0.4468], ["As", 0.887, 0.6082, 0.4385], ["In", 0.0008, 0.2466, 0.3884], ["In", 0.2511, 0.0032, 0.3913], ["In", 0.0005, 0.7479, 0.3881], ["In", 0.2478, 0.4984, 0.3887], ["In", 0.4968, 0.2463, 0.3895], ["In", 0.7376, 0.9885, 0.39], ["In", 0.509, 0.7574, 0.3905], ["In", 0.7442, 0.4993, 0.3889], ["As", 0.125, 0.125, 0.3403], ["As", 0.375, 0.375, 0.3403], ["As", 0.125, 0.625, 0.3403], ["As", 0.375, 0.875, 0.3403], ["As", 0.625, 0.125, 0.3403], ["As", 0.875, 0.375, 0.3403], ["As", 0.625, 0.625, 0.3403], ["As", 0.875, 0.875, 0.3403], ["In", 0.0, 0.0, 0.2917], ["In", 0.25, 0.25, 0.2917], ["In", 0.0, 0.5, 0.2917], ["In", 0.25, 0.75, 0.2917], ["In", 0.5, 0.0, 0.2917], ["In", 0.75, 0.25, 0.2917], ["In", 0.5, 0.5, 0.2917], ["In", 0.75, 0.75, 0.2917], ["As", 0.125, 0.375, 0.243], ["As", 0.375, 0.125, 0.243], ["As", 0.125, 0.875, 0.243], ["As", 0.375, 0.625, 0.243], ["As", 0.625, 0.375, 0.243], ["As", 0.875, 0.125, 0.243], ["As", 0.625, 0.875, 0.243], ["As", 0.875, 0.625, 0.243], ["In", 0.0, 0.25, 0.1944], ["In", 0.25, 0.0, 0.1944], ["In", 0.0, 0.75, 0.1944], ["In", 0.25, 0.5, 0.1944], ["In", 0.5, 0.25, 0.1944], ["In", 0.75, 0.0, 0.1944], ["In", 0.5, 0.75, 0.1944], ["In", 0.75, 0.5, 0.1944], ["As", 0.125, 0.125, 0.1458], ["As", 0.375, 0.375, 0.1458], ["As", 0.125, 0.625, 0.1458], ["As", 0.375, 0.875, 0.1458], ["As", 0.625, 0.125, 0.1458], ["As", 0.875, 0.375, 0.1458], ["As", 0.625, 0.625, 0.1458], ["As", 0.875, 0.875, 0.1458], ["In", 0.9984, 0.0023, 0.0975], ["In", 0.2536, 0.2485, 0.0959], ["In", 0.9994, 0.5023, 0.0984], ["In", 0.2496, 0.7515, 0.0949], ["In", 0.4974, 0.0018, 0.0965], ["In", 0.7437, 0.2561, 0.0968], ["In", 0.5043, 0.4984, 0.0934], ["In", 0.7408, 0.7539, 0.0961], ["As", 0.1209, 0.3732, 0.0512], ["As", 0.3872, 0.136, 0.0451], ["As", 0.1256, 0.8866, 0.0475], ["As", 0.3699, 0.6236, 0.0444], ["As", 0.6504, 0.394, 0.0445], ["As", 0.8724, 0.128, 0.0499], ["As", 0.6004, 0.8627, 0.0471], ["As", 0.8826, 0.6362, 0.0507], ["In", 0.001, 0.2491, 0.0018], ["In", 0.2525, 0.0159, 0.0002], ["In", 0.0001, 0.7624, 0.9986], ["In", 0.2278, 0.5048, 0.0003], ["In", 0.5187, 0.271, 0.9994], ["In", 0.7352, 0.997, 0.0123], ["In", 0.4601, 0.757, 0.9874], ["In", 0.8347, 0.4945, 0.9914], ["O", 0.7987, 0.4495, 0.8723], ["O", 0.8513, 0.6568, 0.7155], ["O", 0.5962, 0.5718, 0.7801], ["O", 0.4076, 0.4631, 0.8814], ["O", 0.9004, 0.0196, 0.6371], ["O", 0.4984, 0.445, 0.6334], ["O", 0.952, 0.9197, 0.8882], ["O", 0.9799, 0.6882, 0.5401], ["O", 0.2713, 0.2454, 0.9133], ["O", 0.9221, 0.0791, 0.5474], ["O", 0.154, 0.2653, 0.5609], ["Hf", 0.8136, 0.3912, 0.7251], ["Hf", 0.918, 0.5299, 0.8295], ["O", 0.7747, 0.2772, 0.7741], ["O", 0.4954, 0.5519, 0.5442], ["Hf", 0.5089, 0.52, 0.8326], ["Ti", 0.2327, 0.0652, 0.8183], ["Hf", 0.9452, 0.0778, 0.8659], ["Ti", 0.6979, 0.1322, 0.9248], ["Hf", 0.6828, 0.94, 0.7474], ["Ti", 0.5118, 0.4768, 0.7371], ["O", 0.2895, 0.9213, 0.7013], ["Hf", 0.8688, 0.3503, 0.6297], ["Ti", 0.1608, 0.1464, 0.9182], ["O", 0.8647, 0.892, 0.5196], ["Ti", 0.3511, 0.8149, 0.6349], ["O", 0.8877, 0.4557, 0.5816], ["Hf", 0.906, 0.3373, 0.8958], ["O", 0.637, 0.7728, 0.7253], ["Ti", 0.3152, 0.5914, 0.893], ["Hf", 0.7387, 0.6611, 0.7632], ["O", 0.3534, 0.9744, 0.7991], ["O", 0.8244, 0.5012, 0.7715], ["O", 0.613, 0.5665, 0.8796], ["O", 0.6009, 0.7236, 0.9551], ["O", 0.6331, 0.4048, 0.7197], ["O", 0.9232, 0.3651, 0.9621], ["Hf", 0.1122, 0.7179, 0.8218], ["O", 0.7084, 0.9539, 0.6785], ["O", 0.9662, 0.3601, 0.8295], ["Ti", 0.2696, 0.9644, 0.5492], ["O", 0.8446, 0.9831, 0.7425], ["O", 0.4274, 0.4307, 0.7869], ["O", 0.9529, 0.4545, 0.6806], ["O", 0.7736, 0.7876, 0.8932], ["O", 0.7134, 0.0547, 0.6002], ["O", 0.6875, 0.1155, 0.724], ["Ti", 0.8212, 0.9196, 0.9211], ["O", 0.7692, 0.6523, 0.5534], ["O", 0.1435, 0.8875, 0.5429], ["O", 0.5995, 0.3595, 0.8417], ["O", 0.7488, 0.2797, 0.9197], ["O", 0.9144, 0.3254, 0.5028], ["Hf", 0.7069, 0.6523, 0.9217], ["O", 0.0968, 0.7826, 0.9399], ["O", 0.617, 0.1325, 0.8706], ["O", 0.3856, 0.7129, 0.5979], ["O", 0.347, 0.9454, 0.5976], ["O", 0.6439, 0.1302, 0.9781], ["Ti", 0.1475, 0.2149, 0.6191], ["O", 0.1649, 0.0372, 0.7698], ["O", 0.2009, 0.3252, 0.7485], ["O", 0.5188, 0.321, 0.9325], ["O", 0.7105, 0.85, 0.5982], ["O", 0.0976, 0.1313, 0.5007], ["O", 0.5033, 0.8389, 0.6559], ["O", 0.3119, 0.4988, 0.5994], ["O", 0.7534, 0.4434, 0.6634], ["O", 0.2589, 0.8409, 0.8583], ["Hf", 0.3506, 0.2859, 0.7649], ["O", 0.8772, 0.634, 0.9447], ["Ti", 0.1004, 0.365, 0.7091], ["Hf", 0.2405, 0.8405, 0.9228], ["O", 0.9755, 0.6959, 0.8636], ["Ti", 0.9183, 0.2535, 0.7953], ["Hf", 0.0994, 0.7555, 0.5806], ["O", 0.5189, 0.993, 0.7273], ["O", 0.5614, 0.2429, 0.6728], ["O", 0.7017, 0.1994, 0.5267], ["O", 0.0489, 0.588, 0.7978], ["O", 0.3752, 0.1442, 0.7278], ["O", 0.1277, 0.0693, 0.8615], ["Ti", 0.6376, 0.9797, 0.8549], ["O", 0.3408, 0.8748, 0.9741], ["O", 0.0153, 0.2037, 0.9019], ["O", 0.3629, 0.3651, 0.9854], ["O", 0.9667, 0.3254, 0.7459], ["O", 0.3369, 0.7223, 0.6825], ["Hf", 0.9998, 0.2219, 0.5401], ["O", 0.0034, 0.8478, 0.8012], ["O", 0.4337, 0.8026, 0.7572], ["O", 0.5132, 0.0535, 0.6355], ["Hf", 0.3326, 0.396, 0.652], ["O", 0.1235, 0.1515, 0.975], ["O", 0.5902, 0.6381, 0.6186], ["Ti", 0.9546, 0.6117, 0.6781], ["Ti", 0.5451, 0.1521, 0.7191], ["O", 0.7518, 0.8229, 0.7869], ["O", 0.0001, 0.4812, 0.89], ["O", 0.7134, 0.2978, 0.6095], ["Hf", 0.1956, 0.7681, 0.712], ["O", 0.1787, 0.6362, 0.875], ["Hf", 0.6552, 0.2186, 0.8143], ["Ti", 0.4625, 0.5765, 0.5967], ["O", 0.5326, 0.2308, 0.7703], ["O", 0.4963, 0.599, 0.7056], ["O", 0.216, 0.6628, 0.5397], ["O", 0.5057, 0.2301, 0.5815], ["O", 0.4066, 0.3807, 0.7101], ["Hf", 0.0331, 0.6187, 0.9203], ["O", 0.0922, 0.4771, 0.5389], ["O", 0.0853, 0.5939, 0.9801], ["O", 0.5302, 0.0358, 0.5495], ["Ti", 0.4937, 0.7483, 0.7083], ["O", 0.7919, 0.9682, 0.8491], ["Hf", 0.0119, 0.9795, 0.7566], ["Ti", 0.9155, 0.5978, 0.5812], ["Ti", 0.7146, 0.7, 0.6037], ["Ti", 0.4366, 0.0995, 0.5857], ["O", 0.8336, 0.2062, 0.8484], ["Hf", 0.054, 0.9592, 0.6513], ["O", 0.2186, 0.7559, 0.7744], ["O", 0.3102, 0.4213, 0.511], ["O", 0.8421, 0.0802, 0.9233], ["O", 0.0943, 0.2572, 0.6718], ["O", 0.2622, 0.49, 0.9336], ["O", 0.6976, 0.5017, 0.9518], ["O", 0.2923, 0.2526, 0.6297], ["O", 0.4023, 0.6503, 0.8398], ["Ti", 0.3616, 0.3617, 0.9285], ["O", 0.3521, 0.8936, 0.5084], ["O", 0.6431, 0.0423, 0.7994], ["Ti", 0.6497, 0.1818, 0.5769], ["O", 0.9791, 0.2478, 0.6032], ["O", 0.8066, 0.656, 0.8221], ["O", 0.6692, 0.9729, 0.9167], ["O", 0.8379, 0.6528, 0.6311], ["O", 0.2979, 0.195, 0.8142], ["Ti", 0.6198, 0.3687, 0.6541], ["Hf", 0.649, 0.4031, 0.9031], ["O", 0.223, 0.0069, 0.9316], ["Hf", 0.8475, 0.9586, 0.5802], ["O", 0.0011, 0.0688, 0.7015], ["O", 0.1423, 0.067, 0.6189], ["O", 0.9706, 0.1068, 0.8005], ["O", 0.8482, 0.8872, 0.9761], ["O", 0.3135, 0.109, 0.5456], ["Hf", 0.8364, 0.0863, 0.6898], ["Hf", 0.863, 0.8119, 0.8379], ["O", 0.0687, 0.8762, 0.7086], ["O", 0.08, 0.6547, 0.7009], ["O", 0.9814, 0.8632, 0.6027], ["O", 0.0339, 0.6295, 0.6172], ["Hf", 0.3931, 0.814, 0.8198], ["O", 0.5289, 0.8757, 0.8455], ["O", 0.8364, 0.2494, 0.6825], ["Ti", 0.3687, 0.9934, 0.7391], ["Ti", 0.2308, 0.5092, 0.5475], ["Ti", 0.6155, 0.9474, 0.6352], ["O", 0.1815, 0.8197, 0.6341], ["O", 0.3496, 0.7032, 0.9275], ["O", 0.1967, 0.449, 0.6776]]}, "definitions": "The barrier for holes is the channel's valence edge less the insulator's, and that for electrons is the insulator's conduction edge less the channel's. By our own rule, the glass's valence edge passes over one filled level for every 20 anions, which in oxides usually puts it 0.2 to 0.7 eV under the highest, and with nitrogen can put it further. Its conduction edge passes over up to as many empty levels that are spread over fewer than ten atoms.", "run_times": ["r²SCAN and HSE06 on the channel's crystal in our DFT code (8 atoms): 52 s on 16 vCPUs (AMD EPYC).", "melt, quench and vibrations of the glass with PET-MAD, 6 runs (102 atoms): 2,140 to 2,190 s each on 4 vCPUs (AMD EPYC).", "r²SCAN relaxation of the glass in our DFT code, 6 runs (102 atoms): 198 to 529 s each on 16 vCPUs (AMD EPYC, Intel Xeon).", "levels of the glass in our DFT code, once with HSE06 and twice with dielectric-dependent PBE0, 6 runs (102 atoms): 435 to 1,007 s each on 16 vCPUs (AMD EPYC, Intel Xeon).", "melt and quench of the insulator on the channel with PET-MAD, 10 runs (250 atoms): 838 to 1,617 s each on 16 vCPUs (AMD EPYC, Intel Xeon).", "r²SCAN relaxation of the stack in our DFT code, 10 runs (250 atoms): 435 to 1,362 s each on 16 vCPUs (AMD EPYC, Intel Xeon)."]}